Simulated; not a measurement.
{"formula": "Tl2AcNp3O12", "space_group": "R-3m", "property": "magnetic ground state among collinear orders", "method": {"name": "r²SCAN", "program": "dft", "known_error": "On compounds of Ce, Yb and the actinides in our tests, it told rightly whether a magnet has a net moment or is an antiferromagnet in 29 of 41, and gave moments to 30 of 43 that have no magnetic order."}, "notes": ["The moments are spins alone, and a site's is that within a sphere whose radius is about 0.4 of its atom's shortest bond.", "A label such as O1 counts that element's sites, in the structure's order.", "The values with spin–orbit coupling rest on a further run, with no atom moved and the spins started along c. All the others leave it out. A small change in an actinide's spin doesn't show that the coupling matters little.", "The polarisation is averaged over about 0.1 eV.", "A partly filled 5f shell has several states in r²SCAN, and a calculation can end in one that is up to 0.1 eV per atom above the lowest, with another gap and another ranking of the magnetic orders.", "The moments on neptunium are the spins alone, without the orbital moment, which opposes the spin and is usually as large or larger. The real moments on neptunium, and their order, may be quite different, or they may vanish.", "r²SCAN can give a metal moments that are too large, or that the real one lacks, and can choose the wrong order."], "caution": "Some of these results are doubtful; see the notes after them.", "values": {"magnetic_order": "ferrimagnetic", "kind_of_order_is_decided_in_this_method": false, "net_moment_μB_per_formula_unit": 0.0, "site_moments_μB": {"Np": [0.47, -0.89], "O1": 0.0, "O2": [0.04, -0.02]}, "spin_polarisation_at_fermi_level_percent": 95, "whole_band_gap_of_the_insulating_spin_eV": 1.24, "with_spin_orbit": {"sizes_of_spin_moments_μB": {"Np": {"from": 0.43, "to": 0.83}}}, "without_it_on_the_same_k_points": {"sizes_of_spin_moments_μB": {"Np": {"from": 0.47, "to": 0.89}}}}, "structure": {"cell": {"a": 8.131, "c": 16.401}, "sites": [["Tl", "6c", 0, 0, 0.3859], ["Ac", "3a", 0, 0, 0], ["Np", "9d", 0.5, 0, 0.5], ["O", "18h", 0.1163, 0.8837, 0.1363], ["O", "18h", 0.1428, 0.8572, 0.7215]], "relaxed_in": "r²SCAN", "starting_structure": "a calculated one from the Alexandria database"}, "ground_state": {"method": "r²SCAN", "program": "dft", "energy_above_hull_meV_per_atom": 21}, "notes_on_the_results": {"notes": ["The magnetic order is undecided, since the lowest states are too close to rank with confidence. One of them has a net moment of 2.0 μB per formula unit, and the values are for another. Spins are opposed in 2/3 of the Np–Np pairs at 4.07 Å. The pairs that O bridges at over 140° are Np–O–Np at 4.07 Å (143°), 2/3 opposed.", "This is the lowest state found from six collinear starts. With the two compared states relaxed and with the full k-points, this state lies 2.4 meV per Np below parallel spins.", "Parallel spins gain 6.7 meV per Np by a distortion that changes the crystal's symmetry, to which an opposed order led, and the comparison allows for that. Much of that gain may come from another filling of the f orbitals, and not from the atoms' moves.", "In its magnetic order, a distortion shifts atoms by up to 0.05 Å, which is averaged out in the structure that is given. Before that averaging, 2/3 of Np has 6 O (2 at 1.86, 2 at 2.11 and 2 at 2.15 Å) and 1/3 has 6 O (2 at 1.87 and 4 at 2.17 Å).", "The ground state's Fermi level lies about 0.2 eV above a gap of about 0.5 eV, with 2 electrons between them for every 18 atoms, and less than 0.1 eV below a gap of about 1.0 eV, with 1 hole between them for every 18 atoms. It is a half-metal, with its gap in the spin of the negative moments. r²SCAN puts the filled 5f levels of neptunium too high and the empty ones too low, which can close a gap, and then makes its magnetic order and spin polarisation unreliable. Such salts are usually insulators, so the real crystal may well have a gap."]}}